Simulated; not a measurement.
{"subject": "A step of wet etching: the Si–Ge bond of Si(GeH₃)₂(OH)–GeH₃, attacked in water by peracetic acid with HF, as an oxidant, with 3 further water molecules", "context": "The cluster is a free molecule that stands for one site of SiGe, with no lattice to hold it. The etchant is met in mixtures of HF, H₂O₂ and acetic acid. Clusters and etchants are crossed systematically, so this needn't be a workable etch, and one step's rate isn't a film's etch rate.", "cluster_smiles": "O[Si:1]([GeH3])([GeH3])[GeH3:2]", "etchant_smiles": "[OH:3][O:4]C(C)=O.F", "numbered_atoms": "1 is the centre, 2 leaves it, and 3 or an atom like it attacks, and parts from 4. Protons on N, O, S and halogens are free to move, so the names are of the starting forms.", "total_charge": 0, "method": {"search": "A learned potential (OrbMol-v2), with a correction for the solvent that we fitted to DFT, searched at random for the complexes, intermediates and saddles, with protons passing directly or by way of the other molecules. It kept only paths on which the named etchant breaks the named bond, though a water may bind the centre too, and which leave the cluster's other bonds whole. So an attack by another of the molecules, on another bond or on a capping group may be faster. Most of that search ran on a quicker network that we taught to copy the potential, which then refined the lowest. All structures are closed shells, so no path by way of radicals, or of the solid's own electrons and holes, was searched.", "structures_and_vibrations": "B3LYP-D4 in PySCF, in a C-PCM continuum of water with SMD's radii (but at least 2 Å for metals), then converged the lowest candidates, followed each saddle downhill to both its ends by relaxations in short steps, and gave the vibrations, by differences of its forces. Its basis is def2-SVP on H to F, and def2-TZVP on heavier atoms without the main groups' f functions, with diffuse functions on N, chalcogens and halogens. Every structure, vibration and energy here is from DFT or beyond. ", "energies": "Final energies are single points by PySCF, in the def2-TZVPD basis with density fitting, in SMD's continuum of water at 25 °C, with SMD18's radii for Br and I and at least 2 Å for each metal. Elements past Kr have def2's scalar-relativistic core potentials, and there is no other relativity, no spin–orbit coupling and no counterpoise correction. The second continuum is C-PCM, with 1.2 times the van der Waals radii (1.32 Å for H, and at least 2.4 Å for metals) and no surface tensions. The values in a vacuum are on the same structures. There most ions with two or more negative charges don't bind their last electrons, which only the basis holds in. CCSD(T) is a composite estimate of its basis limit in a vacuum, with ωB97M-V's solvation energy added: Hartree–Fock in quadruple zeta, MP2's correlation extrapolated from triple and quadruple zeta (both by PySCF), and Psi4's DLPNO-CCSD(T) less its local MP2 in triple zeta, with its normal cut-offs, but for a tight one on pairs and looser ones on triples. The bases are jun-cc-pV(n+d)Z for H, B to F and Al to Cl, cc-pwCVnZ for the d block, and aug-cc-pwCVnZ less its highest diffuse shell for the heavier p block, with core potentials from Cu on. The d block's outer cores and the heavier p block's d shells are correlated, and other cores are frozen. On 14 small reactions of ours, the local approximation was 0.014 eV (0.6% of their mean size) from canonical CCSD(T) on average, and at most 0.04 eV (3%), and bound every complex a little too weakly.", "charges_and_bond_orders": "Charges, Wiberg's bond orders (both in intrinsic atomic orbitals) and frontier levels are ωB97M-V's in SMD. Atoms are numbered by their lines in that point's own structure, and angles are in degrees.", "free_energies": "A free energy adds to each method's energy the zero-point and thermal terms of a rigid rotor and harmonic oscillator, with Grimme's free-rotor entropy for soft modes, at 1 mol/L. Each state is the lowest arrangement that was found for it, with no symmetry number or entropy of conformers, so values are for one bond. Changes of conformer and of hydrogen bonds, the moves of protons away from an intermediate's centre or within the reactants' and products' complexes, and a metal's uptake of water are all taken to be fast.", "barriers_and_rates": "The barrier is the largest rise in free energy along the path, from the separate reactants, their complex, or any intermediate that is reached before that rise's top. B3LYP-D4, with estimated thermal terms, judges which minima off the path are so reached. But where such a minimum seemed deep enough to raise the barrier, and its way in lay within about 30 kJ/mol of that top, ωB97M-V at 25 °C settles it for all methods. Every method's barrier is along the path that is lowest by ωB97M-V, which needn't be its own lowest. Rates are Eyring's, with no tunnelling or recrossing. The continuum is that of pure water at 25 °C at every temperature, which is a rough stand-in for a hot or concentrated bath, and its own entropy is counted in the energy. Bringing molecules together costs a gas's entropy here, so a barrier from the separate reactants probably grows too fast with temperature, by roughly 15 kJ/mol in 100 K, and these rates give no reliable activation energy."}, "known_errors": "These calculations missed their check against measurements, in every method. On 31 measured rates of molecules in water, ωB97M-V's barriers are 13 kJ/mol (17%) off on average, which is over a hundredfold in rate. It orders 49 of 53 clearly different pairs of molecules' rates rightly, but its differences are about as far off as the measured ones are large. Against 19 etch rates of Si, Ge and their compounds, each taken as one site's barrier, it's 27 kJ/mol (30%) off, and orders only 16 of 21 clear pairs rightly, so it doesn't predict selectivities. Its 22 activation energies are 30 kJ/mol (51%) too low on average. No molecule tested an oxidation, fluoride's attack on Si, or any bond of Si or Ge but Si–O, and nothing tested HfO₂, ZrO₂, a low-k film or any III–V compound but AlN. For bonds of Ge, ωB97M-V rightly makes SiGe slower than Si in TMAH, but with a barrier 40 kJ/mol (46%) too high. That of Ge in H₂O₂ is 57 (83%) too high, which wrongly makes it slower than Si there, though it really etches far faster. In our oxidations by peroxides, ωB97M-V is on average 14 kJ/mol (about 12% of the barrier) above CCSD(T) at 100 highest saddles whose O–O is over 1.7 Å, by up to 49, but on average level with it at 292 shorter ones. So a barrier with a long O–O is probably too high, and its choice between two mechanisms with unlike O–O lengths is unreliable. The products' complex is the lowest oxidised form that was found, which may lie further steps beyond the last saddle. In our own tests, three new searches in place of the one, with an earlier and less thorough way of following them up, moved 102 barriers by 4 kJ/mol (6%) on average, 13 of them by over 10, and by at most 26. Converging and vibrating the structures again in a triple-zeta basis on every atom moved 21 smaller cases' barriers by 1.2 kJ/mol (1.4%) on average, and by at most 4. The forces leave out the grid's response. Adding it, on a finer grid, moved 34 structures' free energies by 0.3 kJ/mol on average (0.4% of a typical barrier), and by at most 3.", "separate_reactants": {"about": "The zero of every level is the cluster alone at 1 mol/L, and the etchant together with its waters at 1 mol/L, each in the continuum. That leaves out the coming together of C₂H₄O₃ and HF from a dilute bath, whose free energy is +7 kJ/mol by ωB97M-V at 1 mol/L, from three waters round each.", "cluster": {"centre": "Si2", "centre's_charge": 0.64, "centre's_neighbours": [{"atoms": "Si2–Ge5", "group": "GeH₃, which leaves", "length_ang": 2.399, "bond_order": 0.94, "charge": 0.19}, {"atoms": "Si2–O1", "group": "OH", "length_ang": 1.68, "bond_order": 0.74, "charge": -0.9, "hydrogen_bonds_accepted": 0, "angle_from_the_leaving_atom": 111}, {"atoms": "Si2–Ge3", "group": "GeH₃", "length_ang": 2.399, "bond_order": 0.94, "charge": 0.19, "angle_from_the_leaving_atom": 109}, {"atoms": "Si2–Ge4", "group": "GeH₃", "length_ang": 2.391, "bond_order": 0.97, "charge": 0.22, "angle_from_the_leaving_atom": 110}], "highest_filled_eV": -9.041, "lowest_empty_eV": 0.87}, "etchant_with_its_waters": {"molecules": "C₂H₄O₃ + HF + 3 H₂O", "highest_filled_eV": -11.069}}, "mechanism": "oxidation in several steps", "lowest_path_found": [{"point": "the reactants' complex", "molecules": "Ge₃SiH₁₀O + C₂H₄O₃ + HF + 3 H₂O", "free_energy_at_25_C_kJ_per_mol": {"ωB97M-V": 16.6, "PBE0-D3(BJ)": 11.1, "r²SCAN-D4": 14.9, "LC-ωPBE-D3(BJ)": 14.3, "ωB97M-V in C-PCM": 22.0}, "energy_without_thermal_terms_by_ωB97M-V_kJ_per_mol": -44.2, "centre": "Si2", "centre's_charge": 0.61, "centre's_neighbours": [{"atoms": "Si2–Ge5", "group": "GeH₃, which leaves", "length_ang": 2.398, "bond_order": 0.94, "charge": 0.2}, {"atoms": "Si2–O1", "group": "OH", "length_ang": 1.677, "bond_order": 0.73, "charge": -0.86, "hydrogen_bonds_accepted": 1, "angle_from_the_leaving_atom": 112}, {"atoms": "Si2–Ge3", "group": "GeH₃", "length_ang": 2.397, "bond_order": 0.96, "charge": 0.21, "angle_from_the_leaving_atom": 109}, {"atoms": "Si2–Ge4", "group": "GeH₃", "length_ang": 2.393, "bond_order": 0.97, "charge": 0.22, "angle_from_the_leaving_atom": 109}]}, {"point": "saddle 1", "what": "Between the two ends of its descents, Si2–O6 forms and H30 moves from O6 to F11.", "unstable_mode_per_cm": "110i", "that_mode_mostly_changes": ["Si2–O6", "O6–H30"], "free_energy_at_25_C_kJ_per_mol": {"ωB97M-V": 76.1, "PBE0-D3(BJ)": 75.4, "r²SCAN-D4": 65.5, "LC-ωPBE-D3(BJ)": 80.9, "ωB97M-V in C-PCM": 78.0}, "energy_without_thermal_terms_by_ωB97M-V_kJ_per_mol": 13.3, "centre": "Si2", "centre's_charge": 0.72, "centre's_neighbours": [{"atoms": "Si2–Ge5", "group": "GeH₃, which leaves", "length_ang": 2.406, "bond_order": 0.92, "charge": 0.19}, {"atoms": "Si2–O1", "group": "OH", "length_ang": 1.713, "bond_order": 0.67, "charge": -0.83, "hydrogen_bonds_accepted": 1, "angle_from_the_leaving_atom": 121}, {"atoms": "Si2–Ge3", "group": "GeH₃", "length_ang": 2.475, "bond_order": 0.84, "charge": 0.07, "angle_from_the_leaving_atom": 96}, {"atoms": "Si2–Ge4", "group": "GeH₃", "length_ang": 2.4, "bond_order": 0.93, "charge": 0.19, "angle_from_the_leaving_atom": 119}, {"atoms": "Si2–O6", "group": "O(O)", "length_ang": 2.149, "bond_order": 0.24, "charge": -0.45, "hydrogen_bonds_accepted": 1, "angle_from_the_leaving_atom": 81}], "other_changing_bonds": [{"atoms": "O6–H30", "length_ang": 1.304, "bond_order": 0.34}, {"atoms": "F11–H30", "length_ang": 1.071, "bond_order": 0.48}]}, {"point": "intermediate 1", "what": "an adduct", "molecules": "Ge₃SiC₂H₁₃O₄⁻ + HF + H₃O⁺ + 2 H₂O", "free_energy_at_25_C_kJ_per_mol": {"ωB97M-V": 73.7, "PBE0-D3(BJ)": 68.2, "r²SCAN-D4": 54.8, "LC-ωPBE-D3(BJ)": 80.9, "ωB97M-V in C-PCM": 77.4}, "energy_without_thermal_terms_by_ωB97M-V_kJ_per_mol": 11.0, "centre": "Si2", "centre's_charge": 0.83, "centre's_neighbours": [{"atoms": "Si2–Ge5", "group": "GeH₃, which leaves", "length_ang": 2.429, "bond_order": 0.87, "charge": 0.16}, {"atoms": "Si2–O1", "group": "OH", "length_ang": 1.724, "bond_order": 0.64, "charge": -0.83, "hydrogen_bonds_accepted": 1, "angle_from_the_leaving_atom": 125}, {"atoms": "Si2–Ge3", "group": "GeH₃", "length_ang": 2.532, "bond_order": 0.76, "charge": 0.01, "angle_from_the_leaving_atom": 91}, {"atoms": "Si2–Ge4", "group": "GeH₃", "length_ang": 2.405, "bond_order": 0.91, "charge": 0.15, "angle_from_the_leaving_atom": 118}, {"atoms": "Si2–O6", "group": "O(O)", "length_ang": 1.864, "bond_order": 0.41, "charge": -0.5, "hydrogen_bonds_accepted": 1, "angle_from_the_leaving_atom": 82}]}, {"point": "saddle 2", "what": "Between the two ends of its descents, Ge5–O6 forms, Si2–Ge5 breaks, O6–O7 breaks, H31 moves from O13 to O14 and H35 moves from O14 to O10.", "unstable_mode_per_cm": "373i", "that_mode_mostly_changes": ["O6–O7", "Ge5–O6"], "free_energy_at_25_C_kJ_per_mol": {"ωB97M-V": 85.2, "PBE0-D3(BJ)": 72.5, "r²SCAN-D4": 45.4, "LC-ωPBE-D3(BJ)": 100.6, "ωB97M-V in C-PCM": 87.9}, "energy_without_thermal_terms_by_ωB97M-V_kJ_per_mol": 25.5, "centre": "Si2", "centre's_charge": 0.86, "centre's_neighbours": [{"atoms": "Si2–Ge5", "group": "GeH₃, which leaves", "length_ang": 2.482, "bond_order": 0.76, "charge": 0.17}, {"atoms": "Si2–O1", "group": "OH", "length_ang": 1.725, "bond_order": 0.63, "charge": -0.83, "hydrogen_bonds_accepted": 1, "angle_from_the_leaving_atom": 131}, {"atoms": "Si2–Ge3", "group": "GeH₃", "length_ang": 2.505, "bond_order": 0.78, "charge": 0.05, "angle_from_the_leaving_atom": 90}, {"atoms": "Si2–Ge4", "group": "GeH₃", "length_ang": 2.403, "bond_order": 0.91, "charge": 0.15, "angle_from_the_leaving_atom": 114}, {"atoms": "Si2–O6", "group": "O(O)", "length_ang": 1.794, "bond_order": 0.49, "charge": -0.52, "hydrogen_bonds_accepted": 1, "angle_from_the_leaving_atom": 75}], "other_changing_bonds": [{"atoms": "Ge5–O6", "length_ang": 2.655, "bond_order": 0.12}, {"atoms": "O6–O7", "length_ang": 1.575, "bond_order": 0.81}, {"atoms": "O13–H31", "length_ang": 1.037, "bond_order": 0.63}, {"atoms": "O14–H31", "length_ang": 1.51, "bond_order": 0.2}]}, {"point": "the products' complex", "molecules": "Ge₃SiH₁₀O₂ + C₂H₄O₂ + HF + 3 H₂O", "free_energy_at_25_C_kJ_per_mol": {"ωB97M-V": -434.2, "PBE0-D3(BJ)": -417.3, "r²SCAN-D4": -419.9, "LC-ωPBE-D3(BJ)": -432.5, "ωB97M-V in C-PCM": -428.7}, "energy_without_thermal_terms_by_ωB97M-V_kJ_per_mol": -503.4, "centre": "Si2", "centre's_charge": 1.11, "centre's_neighbours": [{"atoms": "Si2–Ge5", "group": "GeH₃(O), which leaves", "length_ang": 3.231, "bond_order": 0, "charge": 0.82}, {"atoms": "Si2–O1", "group": "OH", "length_ang": 1.666, "bond_order": 0.74, "charge": -0.87, "hydrogen_bonds_accepted": 1}, {"atoms": "Si2–Ge3", "group": "GeH₃", "length_ang": 2.39, "bond_order": 0.93, "charge": 0.19}, {"atoms": "Si2–Ge4", "group": "GeH₃", "length_ang": 2.402, "bond_order": 0.91, "charge": 0.16}, {"atoms": "Si2–O6", "group": "O(Ge)", "length_ang": 1.65, "bond_order": 0.76, "charge": -0.95, "hydrogen_bonds_accepted": 1}]}], "barrier": {"at_25_C_kJ_per_mol": {"ωB97M-V": 85.2, "PBE0-D3(BJ)": 75.4, "r²SCAN-D4": 65.5, "LC-ωPBE-D3(BJ)": 100.6, "ωB97M-V in C-PCM": 87.9}, "range_over_the_methods_kJ_per_mol": 35.1, "that_range_as_percent_of_ωB97M-V's_barrier": 41, "by_ωB97M-V_it_runs": "from the separate reactants to saddle 2", "its_parts_by_ωB97M-V_kJ_per_mol": {"energy_in_a_vacuum": 12.4, "the_continuum": 13.2, "zero_point_energy": -0.1, "thermal_enthalpy": -1.9, "minus_T_times_entropy": 61.6}, "the_same_rise_by_the_structures'_B3LYP-D4_kJ_per_mol": 73.0}, "rates": [{"celsius": 25, "barrier_by_ωB97M-V_kJ_per_mol": 85.2, "log10_of_the_rate_per_second_with_1_mol_per_L_of_etchant_with_its_parts_together": {"ωB97M-V": -2.1, "PBE0-D3(BJ)": -0.4, "r²SCAN-D4": 1.3, "LC-ωPBE-D3(BJ)": -4.8, "ωB97M-V in C-PCM": -2.6}}, {"celsius": 80, "barrier_by_ωB97M-V_kJ_per_mol": 96.8, "log10_of_the_rate_per_second_with_1_mol_per_L_of_etchant_with_its_parts_together": {"ωB97M-V": -1.4, "PBE0-D3(BJ)": 0.0, "r²SCAN-D4": 1.5, "LC-ωPBE-D3(BJ)": -3.7, "ωB97M-V in C-PCM": -1.9}}], "net_reaction": {"about": "That bond's reaction with the neutral reagent, between separate molecules in the continuum with no explicit water, each at 1 mol/L but for water, which is pure. The path's own products may differ from these, as by taking up water. Against eight measured equilibria, ωB97M-V's net reactions are 28 kJ/mol (109%) too favourable for the four in which HF replaces a borate's OH, and 6 (47%) off on average for the rest.", "smiles": "CC(=O)OO + O[Si]([GeH3])([GeH3])[GeH3] >> CC(=O)O + O[Si]([GeH3])([GeH3])[O][GeH3]", "free_energy_at_25_C_kJ_per_mol": {"ωB97M-V": -449.5, "PBE0-D3(BJ)": -424.2, "r²SCAN-D4": -428.7, "LC-ωPBE-D3(BJ)": -443.6, "CCSD(T)": -452.2, "ωB97M-V in C-PCM": -445.1}, "energy_without_thermal_terms_by_ωB97M-V_kJ_per_mol": -455.2}, "other_saddles_or_held_points": {"about": "These are the structures' own B3LYP-D4 energies, with no thermal terms, above the reactants' complex. None is on the paths above.", "list": [{"between": ["the reactants' complex", "an adduct"], "is_a_saddle": true, "energy_kJ_per_mol": 58.9, "changing_bonds_ang": ["O–H 1.39", "Si–O 2.20", "O–H 1.30", "F–H 1.07", "O–H 1.46", "O–H 1.05", "O–H 1.08"]}, {"between": ["an adduct", "a side reaction's product"], "is_a_saddle": true, "energy_kJ_per_mol": 77.2, "changing_bonds_ang": ["O–Si 2.04", "Si–Ge 2.53", "Si–O 2.92", "Ge–O 2.52", "O–O 1.74"]}, {"between": ["the reactants' complex", "the products' complex"], "is_a_saddle": true, "energy_kJ_per_mol": 80.2, "changing_bonds_ang": ["Si–Ge 2.48", "Si–O 1.83", "Ge–O 2.68", "O–O 1.59", "O–H 1.51", "F–H 0.99"]}]}, "starts_in_the_search": 7155, "series": ["Si–GeH₃, with OH or GeH₃ on the centre, in which what changes is the number of GeH₃ groups on the centre", "Si(OH)–GeH₃, with SiH₃ or GeH₃ on the centre, in which what changes is the number of GeH₃ groups on the centre", "M(OH) with three M′H₃ groups, one of which leaves, in which what changes is the elements M and M′", "Si(GeH₃)₂(OH)–GeH₃ with each etchant"], "structures_ang": {"the separate cluster": ["O -1.601 1.310 -0.637", "Si -0.357 0.302 -0.127", "Ge -1.096 -1.977 -0.010", "Ge 0.245 1.088 2.049", "Ge 1.526 0.444 -1.608", "H -1.980 1.153 -1.516", "H -2.286 -2.132 0.962", "H -1.546 -2.491 -1.396", "H 0.051 -2.884 0.485", "H -0.954 1.015 3.019", "H 0.738 2.549 1.998", "H 1.381 0.213 2.617", "H 2.654 -0.492 -1.122", "H 1.140 0.020 -3.042", "H 2.087 1.881 -1.673"], "the reactants' complex": ["O 0.362 -0.113 -1.239", "Si 0.898 1.391 -0.724", "Ge 3.164 1.700 -1.442", "Ge -0.539 3.029 -1.712", "Ge 0.808 1.608 1.663", "O -2.050 -1.081 -0.983", "O -2.666 0.035 -0.337", "C -2.811 -0.136 0.995", "C -3.562 1.017 1.586", "O -2.405 -1.110 1.596", "F -0.207 -3.911 -1.164", "O -0.638 -3.165 1.060", "O 1.935 -2.247 -1.221", "O 1.849 -2.239 1.558", "H 1.005 -0.876 -1.254", "H 3.694 3.069 -0.965", "H 3.279 1.645 -2.980", "H 4.076 0.601 -0.855", "H -1.975 2.943 -1.154", "H -0.603 2.851 -3.244", "H 0.008 4.439 -1.410", "H 1.788 0.640 2.367", "H 1.225 3.042 2.057", "H -0.601 1.348 2.230", "H 1.869 -1.323 1.878", "H -3.240 1.158 2.626", "H -4.635 0.764 1.576", "H -3.412 1.934 1.003", "H -1.110 -0.732 -1.110", "H 0.237 -2.785 1.347", "H -1.283 -2.421 1.102", "H 1.276 -2.961 -1.372", "H 2.630 -2.360 -1.887", "H 2.073 -2.179 0.602", "H -0.440 -3.577 -0.192"], "saddle 1": ["O 0.940 -1.496 0.253", "Si -0.075 -0.867 1.481", "Ge 0.944 -2.109 3.363", "Ge 0.433 1.339 2.278", "Ge -2.306 -1.716 1.784", "O -1.017 0.086 -0.200", "O -0.099 0.996 -0.841", "C -0.638 2.164 -1.229", "C -2.099 2.391 -1.041", "O 0.149 2.959 -1.727", "F -1.701 -1.277 -2.021", "O 0.360 -0.927 -3.695", "O 2.141 -0.645 -1.889", "O 2.715 1.855 -1.858", "H 1.555 -2.181 0.559", "H 0.149 -1.922 4.684", "H 2.397 -1.666 3.705", "H 1.038 -3.650 3.161", "H 0.434 1.340 3.825", "H 1.856 1.750 1.830", "H -0.538 2.446 1.812", "H -2.297 -3.261 1.722", "H -2.765 -1.324 3.208", "H -3.380 -1.214 0.794", "H -0.453 -1.108 -3.165", "H -2.352 2.303 0.025", "H -2.359 3.386 -1.418", "H -2.667 1.616 -1.577", "H 0.488 -1.707 -4.256", "H -1.402 -0.678 -1.185", "H 1.458 -0.768 -2.653", "H 1.656 -0.905 -1.035", "H 2.380 0.355 -1.841", "H 3.206 2.113 -1.061", "H 1.849 2.323 -1.794"], "intermediate 1": ["O 1.415 -1.043 0.337", "Si -0.157 -1.122 1.041", "Ge 0.489 -3.082 2.507", "Ge -0.606 0.333 2.903", "Ge -2.019 -2.378 0.116", "O -0.710 0.115 -0.239", "O 0.112 1.331 -0.278", "C -0.590 2.462 -0.421", "C -2.077 2.396 -0.504", "O 0.080 3.487 -0.485", "F 1.418 0.035 -3.581", "O -0.790 -0.393 -2.843", "O 2.708 0.346 -1.377", "O 2.774 2.814 -0.740", "H 2.085 -1.593 0.770", "H 1.914 -3.003 3.145", "H 0.477 -4.483 1.817", "H -0.458 -3.269 3.730", "H -1.000 1.787 2.550", "H -1.765 -0.251 3.748", "H 0.613 0.418 3.856", "H -1.484 -3.447 -0.871", "H -2.697 -3.153 1.272", "H -3.134 -1.603 -0.629", "H -0.798 -0.246 -1.851", "H -2.480 1.896 0.387", "H -2.477 3.413 -0.592", "H -2.371 1.794 -1.377", "H -1.034 -1.324 -2.977", "H 0.412 -0.179 -3.264", "H 2.723 1.352 -1.130", "H 2.241 0.247 -2.261", "H 2.147 -0.165 -0.682", "H 1.848 3.145 -0.653", "H 3.189 3.362 -1.425"], "saddle 2": ["O 1.519 -0.885 0.395", "Si -0.031 -0.940 1.150", "Ge 0.629 -2.805 2.686", "Ge -0.358 0.733 2.844", "Ge -2.085 -2.193 0.539", "O -0.742 -0.034 -0.226", "O 0.053 1.253 -0.660", "C -0.707 2.330 -0.787", "C -2.180 2.235 -0.552", "O -0.120 3.365 -1.108", "F 1.343 -0.544 -3.616", "O -0.836 -0.929 -2.756", "O 2.686 0.268 -1.568", "O 2.569 2.813 -1.536", "H 2.225 -1.346 0.874", "H 2.110 -2.739 3.172", "H 0.470 -4.243 2.112", "H -0.220 -2.806 3.990", "H -0.413 2.183 2.306", "H -1.682 0.493 3.610", "H 0.767 0.695 3.909", "H -1.717 -3.343 -0.433", "H -2.568 -2.860 1.853", "H -3.306 -1.461 -0.068", "H -0.836 -0.648 -1.798", "H -2.367 1.903 0.479", "H -2.639 3.215 -0.727", "H -2.617 1.480 -1.221", "H -1.056 -1.875 -2.754", "H 0.364 -0.737 -3.241", "H 2.631 1.303 -1.522", "H 2.204 -0.028 -2.396", "H 2.178 -0.138 -0.772", "H 3.097 3.201 -0.821", "H 1.634 3.082 -1.355"], "the products' complex": ["O 1.552 0.101 0.576", "Si 0.434 -0.788 1.435", "Ge 1.601 -2.765 2.101", "Ge -0.385 0.513 3.280", "Ge -2.590 -0.890 0.300", "O -0.790 -1.227 0.419", "O 0.437 2.422 -0.255", "C -0.754 2.586 -0.535", "C -1.659 3.502 0.234", "O -1.347 1.957 -1.525", "F 2.840 0.669 -3.160", "O 0.222 -2.089 -1.988", "O 0.040 0.443 -3.083", "O 2.747 -1.108 -1.546", "H 1.228 0.958 0.205", "H 2.046 -3.578 0.866", "H 0.684 -3.662 2.958", "H 2.855 -2.430 2.936", "H -0.845 1.921 2.851", "H -1.572 -0.190 3.973", "H 0.741 0.676 4.324", "H -2.867 -0.879 -1.205", "H -3.276 -2.053 1.029", "H -2.823 0.461 0.984", "H -0.162 -2.911 -2.327", "H -1.087 4.096 0.955", "H -2.212 4.156 -0.456", "H -2.399 2.885 0.770", "H -0.207 -1.915 -1.117", "H 2.836 -0.102 -2.467", "H 0.049 -0.491 -2.767", "H 0.985 0.676 -3.178", "H -0.718 1.356 -2.067", "H 1.954 -1.636 -1.806", "H 2.442 -0.662 -0.716"]}, "run_times": ["search by a learned potential (OrbMol-v2) plus a model of solvation (35 atoms): 1,149 s on 32 vCPUs (AMD EPYC).", "convergence of saddles, with the descents to their ends, by B3LYP-D4 in C-PCM water, in PySCF, 7 runs (35 atoms): 181 to 4,240 s each on 16 vCPUs (AMD EPYC, Intel Xeon).", "relaxation of the lowest candidates by B3LYP-D4 in C-PCM water, in PySCF, 3 runs (35 atoms): 1,011 to 1,566 s each on 16 vCPUs (AMD EPYC, Intel Xeon).", "vibrations by B3LYP-D4 in C-PCM water, in PySCF, 5 runs (35 atoms): 1,904 to 2,570 s each on 32 vCPUs (AMD EPYC, Intel Xeon).", "def2-TZVPD single points in PySCF, in four functionals in SMD water, and in ωB97M-V also in C-PCM and a vacuum, 6 runs (35 atoms): 1,398 to 2,086 s each on 8 vCPUs (AMD EPYC).", "search by a learned potential (OrbMol-v2) plus a model of solvation, 3 runs (15 to 20 atoms): 23 to 1,059 s each on 16 vCPUs (AMD EPYC).", "relaxation of the lowest candidates by B3LYP-D4 in C-PCM water, in PySCF, 2 runs (15 to 16 atoms): 36 to 422 s each on 8 vCPUs (AMD EPYC).", "vibrations by B3LYP-D4 in C-PCM water, in PySCF, 3 runs (15 to 20 atoms): 199 to 291 s each on 16 vCPUs (AMD EPYC, Intel Xeon).", "relaxation of the lowest candidates by B3LYP-D4 in C-PCM water, in PySCF, 3 runs (8 to 20 atoms): 30 to 468 s each on 4 vCPUs (AMD EPYC).", "search by a learned potential (OrbMol-v2) plus a model of solvation, 2 runs (8 to 9 atoms): 22 to 279 s each on 4 vCPUs (AMD EPYC).", "vibrations by B3LYP-D4 in C-PCM water, in PySCF, 2 runs (8 to 9 atoms): 50 to 58 s each on 4 vCPUs (AMD EPYC).", "def2-TZVPD single points in PySCF, in four functionals in SMD water, and in ωB97M-V also in C-PCM and a vacuum, 5 runs (8 to 20 atoms): 44 to 400 s each on 4 vCPUs (AMD EPYC)."]}